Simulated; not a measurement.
{"formula": "Hf0.25Zr0.75Se3", "space_group": "P2_1/m", "property": "random alloy", "of": {"alloy": "Hf1-xZrxSe3", "x": 0.75}, "method": {"name": "r²SCAN+rVV10 on a special quasirandom cell of 80 atoms, at 0 K and without the entropy of mixing; the gap is HSE06's without spin–orbit coupling, self-consistent on one k-point, plus what a dense mesh adds in the end members, and with degenerate band edges averaged", "program": "The DFT code, and icet 4.0 for the arrangement", "known_error": "In our tests on 150 semiconductors to which it gave 1 to 4 eV, HSE06 missed the measured gap by 0.3 eV on average, and was up to about 1 eV too narrow in ionic ones; in 15 alloys, mostly of tetrahedral semiconductors, its bowing was 0.2 eV off on average."}, "notes": ["The gap with spin–orbit coupling is HSE06's, less the 0.04 eV that the coupling takes from the end members' gaps in r²SCAN+rVV10, in proportion.", "The distances are means over each shared site's 8 nearest atoms.", "The formation energy is relative to hcp Hf, ω-Zr (lower in r²SCAN+rVV10 than its usual form) and trigonal Se.", "Coordinates of k are in the reciprocal axes of the conventional cell."], "values": {"band_gap_eV": 1.03, "band_gap_with_spin_orbit_eV": 0.99, "gap_type": "indirect", "valence_top_at": "near k = (0.12, 0, 0.02)", "conduction_bottom_at": "zone-boundary point k = (0.5, 0, 0)", "least_direct_gap_eV": 1.36, "gaps_to_the_conduction_edge_at_other_points_eV": {"zone-boundary point k = (0.5, 0, −0.5)": 1.09, "zone-boundary point k = (0, 0, 0.5)": 1.31}, "bowing_at_this_x_eV": -0.06, "end_members_gaps_in_this_structure_eV": {"HfSe3": 0.94, "ZrSe3": 1.04}, "mixing_energy_meV_per_atom": 0.0, "interaction_parameter_eV_per_shared_site": 0.0, "formation_energy_eV_per_atom": -1.225, "density_g_per_cm3": 6.06, "volume_Å3_per_atom": 23.98, "volume_above_vegards_law_percent": 0.1, "mean_nearest_neighbour_distances_Å": {"Hf–Se": 2.76, "Zr–Se": 2.78}}, "structure": {"cell": {"a": 5.431, "b": 3.754, "c": 9.494, "beta": 97.59}, "sites": [[{"Hf": 0.25, "Zr": 0.75}, "2e", 0.2144, 0.25, 0.3436], ["Se", "2e", 0.0449, 0.25, 0.8263], ["Se", "2e", 0.6134, 0.25, 0.8318], ["Se", "2e", 0.7371, 0.25, 0.446]], "relaxed_in": "r²SCAN+rVV10", "starting_structure": "one between the relaxed HfSe3 and ZrSe3, both begun in the structure of HfSe3, which is a calculated one from the Materials Project"}, "ground_state": {"method": "r²SCAN+rVV10", "program": "dft", "energy_above_hull_meV_per_atom": 0}, "notes_on_the_results": {"notes": ["The structure is the supercell's average, in HfSe3's symmetry, and the atoms lie up to 0.03 Å from its sites. A learned potential took the relaxation's first steps, and DFT finished it."]}, "run_times": {"this_property": ["r²SCAN+rVV10 single point, 3 runs (8 atoms): from 8 s (48 k-points, spin-polarised) to 10 s (256 k-points) on 4 vCPUs (AMD EPYC), summing to 26 s.", "r²SCAN+rVV10 relaxation, 2 runs (8 atoms): 28 s (210 k-points, 5 steps) and 60 s (96 k-points, 7 steps) on 4 vCPUs.", "r²SCAN+rVV10 single point with band energies (8 atoms, 126 k-points, bands at 191 k-points): 6 s on 16 vCPUs (AMD EPYC).", "r²SCAN+rVV10 single point with band energies, 2 runs (8 atoms, 126 k-points): 13 s (bands at 24 k-points) and 13 s (bands at 19 k-points) on 4 vCPUs (AMD EPYC).", "r²SCAN+rVV10+SOC single point with band energies, 2 runs (8 atoms, 72 k-points): 7 s (bands at 14 k-points) and 21 s (with a search for the band edges over many further k-points) on 16 vCPUs.", "The learned potential PET-MAD, first guess at the structure, which DFT may not use (8 atoms): 12 s on 4 vCPUs (AMD EPYC).", "r²SCAN+rVV10 single point, 4 runs (8 atoms): from 12 s (48 k-points, spin-polarised) to 18 s (256 k-points) on 4 vCPUs (AMD EPYC), summing to 56 s.", "r²SCAN+rVV10 relaxation, 3 runs: from 9 s (8 atoms, 96 k-points, 8 steps) to 92 s (80 atoms, 2×2×2 k-mesh, 6 steps) on 16 vCPUs (AMD EPYC), summing to 1.9 min.", "r²SCAN+rVV10 single point with band energies, 2 runs: 9 s (8 atoms, 120 k-points, bands at 191 k-points) and 31 s (80 atoms, 1 k-point, bands at 4 k-points) on 16 vCPUs (AMD EPYC).", "r²SCAN+rVV10 single point with band energies, 5 runs (8 atoms): from 7 s (10 k-points, bands at 4 k-points) to 14 s (120 k-points, bands at 19 k-points) on 4 vCPUs (AMD EPYC), summing to 48 s.", "The learned potential PET-MAD, relaxations of the shaken end members, with the choice of their supercell (80 atoms): 63 s on 4 vCPUs (AMD EPYC).", "HSE06 single point with band energies, 4 runs (8 atoms, bands at 4 k-points): from 16 s (10 k-points) to 22 s (80 k-points) on 16 vCPUs (AMD EPYC), summing to 74 s.", "icet and the learned potential PET-MAD, search for a special quasirandom structure, and its relaxation to start DFT from (80 atoms): 38 s on 4 vCPUs (AMD EPYC).", "r²SCAN+rVV10+SOC single point with band energies, 2 runs (8 atoms, 10 k-points, bands at 4 k-points): 15 to 17 s each on 4 vCPUs (AMD EPYC).", "HSE06 single point with unfolded bands (80 atoms, 1 k-point, bands at 4 k-points): 33 min on 32 vCPUs (AMD EPYC).", "Together these used 19 vCPU-hours.", "Of these, the runs added for a random alloy's supercell (methods run: r²SCAN+rVV10, a learned potential, HSE06, r²SCAN+rVV10+SOC) used 19 vCPU-hours.", "A calculation may also rest on runs that weren't added for it.", "Its runs, timed or not, include those on its pure end members."]}}